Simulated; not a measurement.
{"formula": "BaSi2O5", "space_group": "Pnma", "property": "Seebeck coefficient against doping and temperature", "of": {"carriers": "electrons"}, "method": {"name": "Boltzmann equation at a constant relaxation time, on HSE06's bands with spin–orbit coupling, as our own script fitted them to its levels and r²SCAN's", "program": "The DFT code and BoltzTraP2 26.3.1", "known_error": "In our only tests with gaps over 1 eV in r²SCAN, on three oxides and TiCoSb, whose gaps reach 2.2 eV, it fell short of all 14 measured coefficients, typically by a third. Our checks add no k-points between the lines that a note describes, so a value can occasionally be off by several times what they show, above all where many bands cross near an edge, as in a supercell."}, "notes": ["Each mass is that of one parabolic band with as many electrons and the same conductivity or Seebeck coefficient.", "The values without an axis are for grains of all orientations side by side.", "While one sign of carrier conducts, the coefficient depends on how the relaxation time changes with energy, and not on its length. The second set of values has scattering in proportion to the density of states, which in doped crystals missed measurements by more, nearly always falling short, and sometimes had the wrong sign.", "The highest power factor is sought among the dopings of 10¹⁷ to 10²¹ per cm³ that give the coefficient the carriers' own sign, and leave the Fermi level within 0.5 eV of the gap.", "Doping only moves the Fermi level in the static crystal's bands, which is crude at 10²¹ per cm³. Phonon drag and polarons are left out, and whether the crystal can be so doped or so heated isn't calculated.", "The remaining notes are on the crystal's structure and ground state.", "A crystal with this formula and space group has been made, but this one began from another, predicted structure, and needn't have the same arrangement of atoms.", "The gap in r²SCAN is typically 20 to 30% too narrow, by our tests."], "caution": "Some of these results are doubtful; see the notes after them.", "values": {"net_doping_per_cm3": [1e+18, 1e+19, 1e+20, 1e+21], "seebeck_coefficient_microvolt_per_K": {"300 K": [-400, -210, -67, null], "600 K": [-491, -295, -122, null], "900 K": [-544, -348, -164, null]}, "seebeck_coefficient_with_scattering_by_density_of_states_microvolt_per_K": {"300 K": [-355, -169, -44, null], "600 K": [-444, -250, -86, null], "900 K": [-495, -299, -122, null]}, "seebeck_coefficient_by_axis_microvolt_per_K": {"a": {"300 K": [-400, -210, -67, null], "600 K": [-491, -295, -122, null], "900 K": [-544, -347, -164, null]}, "b": {"300 K": [-400, -209, -67, null], "600 K": [-490, -295, -121, null], "900 K": [-543, -346, -163, null]}, "c": {"300 K": [-400, -210, -68, null], "600 K": [-491, -296, -123, null], "900 K": [-546, -349, -166, null]}}, "conductivity_over_relaxation_time_1e18_per_ohm_m_s": {"300 K": [0.057, 0.57, 5.5, null], "600 K": [0.056, 0.56, 5.4, null], "900 K": [0.055, 0.55, 5.3, null]}, "conductivity_over_relaxation_time_by_axis_1e18_per_ohm_m_s": {"a": {"300 K": [0.061, 0.61, 5.9, null], "600 K": [0.059, 0.59, 5.8, null], "900 K": [0.058, 0.58, 5.7, null]}, "b": {"300 K": [0.054, 0.54, 5.2, null], "600 K": [0.053, 0.53, 5.1, null], "900 K": [0.051, 0.51, 5.0, null]}, "c": {"300 K": [0.057, 0.57, 5.5, null], "600 K": [0.056, 0.56, 5.4, null], "900 K": [0.055, 0.55, 5.4, null]}}, "fermi_level_above_the_conduction_band_bottom_eV": {"300 K": [-0.05, 0.01, 0.16, null], "600 K": [-0.16, -0.04, 0.14, null], "900 K": [-0.3, -0.11, 0.12, null]}, "conductivity_mass_in_electron_masses": {"300 K": [0.49, 0.49, 0.51, null], "600 K": [0.5, 0.5, 0.52, null], "900 K": [0.51, 0.52, 0.53, null]}, "seebeck_mass_in_electron_masses": {"300 K": [0.48, 0.48, 0.49, null], "600 K": [0.49, 0.49, 0.5, null], "900 K": [0.49, 0.5, 0.5, null]}, "highest_power_factor_over_relaxation_time_1e10_W_per_m_K2_s": {"300 K": 2.9, "600 K": 8.1, "900 K": 15}, "doping_at_that_power_factor_per_cm3": {"300 K": 3e+19, "600 K": 9e+19, "900 K": 2e+20}, "seebeck_coefficient_at_that_power_factor_microvolt_per_K": {"300 K": -132, "600 K": -132, "900 K": -133}, "gap_of_these_bands_eV": 6.58}, "structure": {"cell": {"a": 5.115, "b": 7.469, "c": 13.249}, "sites": [["Ba", "4c", 0.1933, 0.25, 0.038], ["Si", "8d", 0.1892, 0.0391, 0.3019], ["O", "4c", 0.1532, 0.25, 0.2696], ["O", "8d", 0.1041, 0.0425, 0.7187], ["O", "8d", 0.2186, 0.5205, 0.9154]], "relaxed_in": "r²SCAN", "starting_structure": "a calculated one from the Alexandria database"}, "ground_state": {"method": "r²SCAN", "program": "dft", "energy_above_hull_meV_per_atom": 94, "magnetic_order": "none"}, "notes_on_the_results": {"notes": ["The bands are r²SCAN's, corrected by a fit to HSE06's own levels at 35 k-points. Near the edges the fit misses a point that is left out of it by about 4 meV, on average.", "The bands have a gap of 6.58 eV, against a gap of 5.53 eV in r²SCAN with spin–orbit coupling.", "The sums count the calculated bands' states within 1.2 eV of the band edges, with BoltzTraP2's limit on the Fermi function's argument (fd._FD_XMAX) set to 60. For the second set, our script finds the mean squared velocity at each energy in bins of 0.005 meV, on up to eight randomly shifted k-meshes.", "BoltzTraP2 interpolated the bands from 315 k-points that symmetry leaves distinct, and misses further points near the edges by about 2 meV. The crystal's lattice planes lie up to 13.2 Å apart, so each k-point near a band edge was put on a line of 16 across the zone, at right angles to those planes. As a check, the sums were repeated with lines of half as many, and with a Fourier series that is smoother from one line to the next, each time with other random shifts. That changes the given tables of Seebeck coefficients and conductivities by 2% or less, with a coefficient's size taken as at least 86 μV/K and at most 500.", "A null Seebeck coefficient at one doping is where the Fermi level would lie over 0.5 eV beyond the gap, which wasn't calculated.", "The remaining notes are on the crystal's structure and ground state.", "The crystal lies 94 meV per atom above another structure of this formula, a measured one (COD 9000082) in space group Pnma too but with its atoms arranged differently."]}, "run_times": {"this_property": ["r²SCAN+SOC single point with band energies, 4 runs (32 atoms, 24 k-points): from 13 s (bands at 5 k-points) to 97 s (bands at 33 k-points) on 16 vCPUs, summing to 3.2 min.", "Gaussian-process model of a hybrid's correction to the bands, 3 runs: 1 to 2 s each on 4 vCPUs (AMD EPYC), summing to 4 s.", "HSE06+SOC single point with band energies, 3 runs (32 atoms, 8 k-points, light settings): from 89 s to 4.1 min (both of those: bands at 9 k-points) on 32 vCPUs, summing to 9.0 min.", "r²SCAN+SOC single point with band energies, 3 runs (32 atoms, 24 k-points): from 2.4 min to 3.1 min (both of those: bands at 79 k-points) on 16 vCPUs (Intel Xeon), summing to 8.1 min.", "BoltzTraP2, band interpolation and Boltzmann transport, 3 runs (32 atoms, 22 bands): from 23 s to 39 s (both of those: 315 irreducible k-points) on 4 vCPUs (AMD EPYC), summing to 89 s.", "Together these used 7.9 vCPU-hours."]}}